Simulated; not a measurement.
{"formula": "In2BP3O12", "space_group": "P6_3/m", "property": "relaxed structure and ground state", "method": {"name": "vdW-DF2", "program": "VASP 6.6.1", "in_general": "The crystal is relaxed with density functional theory in VASP, a plane-wave PAW code, using vdW-DF2, a nonlocal van der Waals functional, with spin. DFT starts from a learned potential's guess (PET-MAD or PET-OMat) where that lies near the starting structure, and from the starting structure too where the guess goes far. A few collinear magnetic orders are tried wherever a moment survives, and the relaxation keeps the starting symmetry unless such an order lowers it. All this is at 0 K, for perfectly ordered crystals, without zero-point energy, spin–orbit coupling or a Hubbard U. VASP gives the energies, forces and stresses, and our own optimiser moves the atoms and the cell, with the stress corrected for the finite cutoff."}, "structure": {"cell": {"a": 8.343, "c": 7.955}, "sites": [["In", "4f", "1/3", "2/3", 0.0426], ["B", "2a", 0, 0, 0.25], ["P", "6h", 0.3485, 0.0421, 0.25], ["O", "6h", 0.0628, 0.1871, 0.25], ["O", "6h", 0.1225, 0.5116, 0.25], ["O", "12i", 0.1541, 0.7388, 0.587]], "relaxed_in": "vdW-DF2", "starting_structure": "a measured one from the Crystallography Open Database", "before_relaxation": {"space_group": "P6_3/m", "cell": {"a": 8.17, "c": 7.737}, "sites": [["In", "4f", "1/3", "2/3", 0.0442], ["B", "2a", 0, 0, 0.25], ["P", "6h", 0.3506, 0.0417, 0.25], ["O", "6h", 0.0611, 0.188, 0.25], ["O", "6h", 0.1251, 0.5137, 0.25], ["O", "12i", 0.1539, 0.7338, 0.5866]]}}, "values": {"volume_Å3_per_atom": 13.32, "density_g_per_cm3": 3.64, "formation_energy_eV_per_atom": -2.164, "band_gap_eV": 3.47, "least_direct_gap_eV": 3.47, "magnetic_order": "none"}, "measured": ["Measured at an unlisted temperature: a = 8.170 Å and c = 7.737 Å (Zhang et al., Journal of Solid State Chemistry, 2010; COD 1563587). The relaxed volume is 7.2% larger. In the measured cell, the relaxed fractional coordinates put every atom within 0.04 Å of its measured place."], "notes_on_the_results": {"notes": ["Relaxed In₂BP₃O₁₂: space group P6_3/m, 36 atoms in the primitive cell, 13.32 Å³ per atom, 3.64 g/cm³", "Neighbours: In has 6 O (3 at 2.14 and 3 at 2.28 Å) [InO₆ octahedron, angles 74 to 99°]. B has 3 O at 1.38 Å. P has 4 O (2 at 1.53, 1 at 1.57 and 1 at 1.62 Å). O1 has 1 B at 1.38 Å and 1 P at 1.62 Å (B–O–P 133°). O2 has 1 P at 1.57 Å and 2 In at 2.28 Å. O3 has 1 P at 1.53 Å and 1 In at 2.14 Å (P–O–In 140°). The shortest In–In distance is 3.30 Å.", "Formation energy: −2.164 eV per atom, from tetragonal In (space group I4/mmm), α-rhombohedral B (space group R-3m), black P (space group Cmce; measured enthalpies usually start from red P or else from white P, which lies higher) and O₂ molecules.", "Magnetism: no moments survive from a start with parallel spins.", "Band gap (vdW-DF2): 3.47 eV, direct, at Γ."]}, "run_times": {"this_calculation": ["The learned potential PET-MAD, first guess at the structure, which DFT may not use (36 atoms): 11 s on 4 vCPUs (AMD EPYC).", "VASP, vdW-DF2 single point, 2 runs (36 atoms): 2.9 min (3×3×3 k-mesh, spin-polarised, light settings) and 3.1 min (4×4×4 k-mesh) on 32 vCPUs (AMD EPYC).", "The learned potential PET-OMat, finite-difference Hessian to precondition DFT's relaxation (36 atoms): 14 s on 4 vCPUs (AMD EPYC).", "VASP, vdW-DF2 relaxation (36 atoms, 3×3×3 k-mesh, 4 steps): 5.6 min on 32 vCPUs (AMD EPYC).", "VASP, vdW-DF2 single point with band energies (36 atoms, 3×3×3 k-mesh, bands at 51 k-points): 7.0 min on 32 vCPUs (AMD EPYC).", "Together these used 10 vCPU-hours."]}}